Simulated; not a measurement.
{"material": "amorphous Sb₃₁Ge₁₁S₃₃Se₂₅", "family": "selector and phase-change alloys", "design": {"base": "S", "second": "Sb", "second_percent": 31, "third": "Ge", "third_percent": 11, "fourth": "Se", "fourth_percent": 25}, "nominal_atomic_percent": {"Ge": 11.0, "S": 33.0, "Sb": 31.0, "Se": 25.0}, "method": "One cell of this glass, which learned potentials quenched from the melt and DFT then relaxed. One cell's values scatter about the glass's. The melts were cooled under a load, which was chosen to bring six trial glasses near their measured densities. So fast a quench leaves more disorder than a real glass has, and the composition may really crystallise or unmix. VASP then calculated the cells in r²SCAN+rVV10 at one k-point, without spin. A cell counts as relaxed if no force is over 0.15 eV/Å. A learned potential proposes how the ions follow a strain or a field, and directions in which it slides are pinned. That can leave one cell's modulus a fifth too high. The moduli are Voigt's averages, an upper bound. Neighbours are counted within 0.4 Å of the sum of their covalent radii but not across four-membered rings, and their means are over the atoms. The mean bond length averages each kind of bond's median. The formation energy is from the elements' crystals and molecules, whose runs had their own cutoff and k-meshes, with no correction. The electrons' responses are plain r²SCAN's. The spectrum is of independent electrons on a finer mesh, with the empty bands raised by HSE06's shift. Tauc's line is fitted where α is 100,000 to 400,000 per cm. The index is at 1550 nm, from that spectrum alone. The index leaves out the defects' absorption, below the Tauc gap or under 0.25 eV in r²SCAN. A nearly gapless cell's index can be a fifth from the others'.", "check_against_measurements": {"summary": "Against measurements on chalcogenide films and glasses, this method's mean error, and its root-mean-square error in a change, were: density 3% low and 4% (32 cases, and 1 with no value); Young's modulus 14% low and 20% (32 cases); index 7% high and 11% (18 cases); dielectric constant κ 4% high and 24% (8 cases, and 2 with no value); Tauc gap 22% low and 29% (27 cases). Over amorphous materials of all sorts, they were 1% high and 2% for 50 bond lengths, and 1% high and 13% for 53 coordination numbers. Between like materials the Tauc gap did no better than predicting no change. There were too few cases to judge dielectric constant κ. No formation energy or thermal conductivity was compared.", "properties": {"density": {"bar": "met", "least_change_taken_as_resolved": "10%"}, "Young's modulus": {"bar": "missed, with an error in a change of 20%, against a bar of 13% and 44% for predicting no change", "least_change_taken_as_resolved": "22%"}, "refractive index": {"bar": "missed, with an error in a change of 11%, against a bar of 3.5% and 22% for predicting no change", "least_change_taken_as_resolved": "13%"}, "mean bond length": {"bar": "missed, with an error in a change of 2.7% among films, against a bar of 2% and 22% for predicting no change", "least_change_taken_as_resolved": "4%"}, "mean coordination number": {"bar": "missed, with an error in a change of 13% (15% among films), against a bar of 10% and 69% for predicting no change", "least_change_taken_as_resolved": "17%"}}, "failed": {"Tauc gap, between like materials": "an error in a change of 29%, against a bar of 9% and 24% for predicting no change"}}, "atoms_in_the_cell": {"Ge": 11, "S": 34, "Sb": 32, "Se": 26}, "density_g_per_cm3": 4.242, "youngs_modulus_gpa": 16.824, "mean_coordination": 2.563, "mean_bond_length_angstrom": 2.498, "formation_energy_ev_per_atom": -0.201, "refractive_index": 2.8, "tauc_gap_ev": 1.609, "bulk_modulus_gpa": 12.829, "shear_modulus_gpa": 6.564, "hse06_gap_between_levels_at_gamma_ev": 1.747, "failures": ["It gave no response to a field. Its Born charges missed their sum rule by over 0.1 e an atom, as a stalled run's can, and it is left out."], "structure_from_the_learned_potential": {"cubic_cell_side_angstrom": 14.392, "positions_angstrom": {"Ge": [[5.497, 1.903, 1.126], [1.14, 13.066, 11.894], [2.226, 2.8, 1.502], [6.641, 7.529, 6.655], [11.25, 11.329, 5.252], [10.957, 11.927, 1.763], [9.582, 7.179, 13.449], [5.083, 11.136, 2.1], [3.792, 14.06, 6.348], [3.154, 11.5, 13.508], [5.876, 11.72, 4.855]], "S": [[10.945, 2.808, 12.249], [6.209, 11.175, 0.187], [14.142, 13.341, 10.242], [7.545, 5.43, 1.604], [4.424, 0.062, 0.462], [6.886, 9.152, 8.21], [2.04, 7.842, 9.616], [7.697, 12.181, 5.982], [12.204, 13.684, 2.293], [10.887, 13.465, 5.796], [10.013, 10.8, 3.455], [1.513, 0.705, 12.81], [11.865, 10.525, 0.313], [6.835, 9.577, 11.59], [1.274, 6.901, 5.249], [0.788, 11.582, 13.454], [5.91, 9.805, 3.69], [3.491, 7.36, 2.708], [13.391, 11.016, 5.119], [8.665, 1.624, 5.625], [9.234, 12.965, 0.74], [0.849, 3.72, 2.959], [10.514, 8.439, 11.889], [5.47, 0.751, 5.349], [10.98, 5.856, 0.139], [5.467, 13.07, 3.137], [10.619, 4.607, 6.17], [6.161, 2.905, 13.555], [12.054, 7.58, 5.147], [0.116, 8.909, 2.358], [4.446, 7.75, 6.329], [2.938, 10.815, 1.716], [5.8, 3.322, 10.196], [12.851, 8.573, 9.106]], "Sb": [[10.921, 0.399, 0.461], [13.573, 5.054, 1.672], [11.213, 2.436, 7.366], [7.953, 3.338, 3.848], [5.938, 5.461, 14.178], [10.259, 7.305, 6.721], [4.206, 9.237, 10.457], [4.336, 2.166, 11.8], [8.869, 13.666, 4.432], [13.793, 12.185, 7.312], [3.496, 6.029, 4.781], [0.927, 7.211, 0.781], [12.832, 1.005, 11.237], [2.171, 9.263, 3.619], [4.326, 4.811, 8.869], [14.148, 3.699, 13.545], [11.743, 10.8, 8.989], [6.606, 1.782, 7.267], [9.899, 10.499, 13.21], [0.418, 9.717, 10.039], [12.809, 5.158, 5.083], [5.358, 13.131, 9.69], [10.923, 4.539, 10.568], [2.047, 6.255, 11.627], [0.586, 1.491, 7.101], [6.065, 8.848, 13.773], [0.31, 5.626, 7.249], [1.986, 0.152, 0.798], [7.568, 7.436, 9.87], [9.013, 1.098, 10.565], [9.385, 3.988, 0.535], [13.624, 6.002, 11.874]], "Se": [[8.685, 8.83, 0.535], [5.952, 0.04, 11.796], [2.374, 4.083, 13.898], [12.899, 3.606, 9.044], [1.953, 3.669, 6.615], [8.301, 7.642, 4.964], [13.569, 8.05, 13.429], [1.779, 0.107, 5.223], [7.61, 1.445, 2.057], [7.826, 14.218, 8.504], [10.352, 3.606, 2.929], [13.096, 2.009, 5.455], [12.1, 13.572, 12.943], [3.357, 9.029, 12.932], [3.056, 12.037, 10.814], [10.144, 10.14, 7.015], [4.128, 11.701, 6.444], [11.148, 0.093, 9.457], [7.223, 5.569, 7.838], [7.969, 5.683, 12.453], [2.17, 4.089, 10.226], [1.306, 10.514, 7.752], [3.931, 0.644, 8.556], [4.328, 3.332, 2.547], [5.112, 6.702, 10.706], [8.98, 3.298, 9.183]]}}, "structure_relaxed_by_dft": {"cubic_cell_side_angstrom": 14.532, "positions_angstrom": {"Ge": [[5.375, 1.797, 1.117], [1.377, 13.283, 11.949], [2.14, 2.792, 1.428], [6.671, 7.506, 6.682], [11.29, 11.466, 5.236], [11.253, 12.068, 1.773], [9.502, 7.273, 13.485], [5.597, 11.577, 2.132], [3.769, 14.181, 6.746], [3.502, 11.527, 13.367], [5.85, 11.976, 5.088]], "S": [[11.266, 2.747, 12.557], [7.037, 11.938, 0.595], [14.471, 13.545, 10.311], [7.211, 5.657, 1.329], [4.312, 14.445, 0.477], [6.88, 9.208, 8.142], [1.969, 7.707, 9.487], [7.67, 12.493, 6.215], [13.091, 13.233, 2.227], [10.95, 13.633, 5.62], [10.273, 10.812, 3.361], [1.515, 0.809, 12.91], [11.676, 10.641, 0.121], [6.628, 9.817, 11.742], [1.316, 6.889, 4.921], [1.161, 11.883, 13.638], [6.034, 10.128, 3.849], [3.805, 7.443, 2.561], [13.443, 11.065, 5.293], [8.654, 1.597, 5.59], [9.91, 13.749, 1.137], [0.575, 3.599, 2.813], [10.383, 8.719, 12.046], [5.179, 0.986, 5.729], [10.847, 5.924, 0.048], [5.314, 13.387, 3.461], [10.553, 4.593, 6.203], [5.981, 2.879, 13.787], [12.053, 7.453, 5.062], [0.551, 9.196, 2.114], [4.482, 7.74, 6.277], [3.517, 10.912, 1.476], [5.717, 3.523, 10.503], [12.885, 8.507, 9.127]], "Sb": [[12.035, 0.444, 0.782], [13.796, 5.319, 1.596], [11.125, 2.411, 7.701], [7.862, 3.183, 3.866], [5.816, 6.081, 13.764], [10.247, 7.135, 6.66], [4.381, 9.286, 10.484], [4.554, 1.945, 12.003], [8.755, 13.882, 4.489], [13.759, 12.206, 7.481], [3.618, 6.094, 4.621], [1.178, 7.34, 0.629], [13.21, 1.049, 11.373], [2.66, 9.508, 3.353], [4.112, 4.316, 8.648], [14.264, 3.822, 13.723], [11.682, 10.666, 9.023], [5.932, 2.118, 7.879], [9.525, 10.638, 13.456], [0.382, 9.518, 10.115], [12.703, 5.014, 4.993], [6.084, 13.15, 9.943], [10.944, 4.514, 10.962], [2.116, 6.077, 11.401], [0.598, 1.781, 7.564], [5.838, 9.044, 13.984], [0.349, 5.692, 6.899], [1.874, 0.155, 0.735], [7.565, 7.548, 9.907], [9.3, 0.893, 10.9], [9.024, 4.18, 0.455], [13.806, 6.029, 11.924]], "Se": [[8.454, 8.794, 0.475], [6.418, 0.02, 12.062], [2.376, 4.184, 14.049], [12.77, 3.861, 9.143], [1.972, 3.68, 6.374], [8.273, 7.545, 4.941], [13.762, 8.035, 13.527], [1.554, 14.427, 6.013], [7.554, 1.425, 1.958], [8.212, 14.23, 8.84], [10.136, 3.817, 2.811], [13.146, 1.91, 5.948], [12.376, 13.783, 13.046], [3.193, 9.035, 12.789], [3.267, 12.379, 10.861], [10.177, 10.205, 6.967], [4.136, 11.832, 6.725], [11.512, 0.18, 9.539], [7.359, 5.621, 7.966], [8.014, 5.724, 12.376], [1.991, 3.778, 10.151], [1.209, 10.646, 7.939], [4.214, 0.48, 9.034], [4.147, 3.025, 2.689], [5.156, 6.813, 10.671], [9.022, 3.213, 9.678]]}}, "run_times": ["melt and quench on a learned NEP in LAMMPS, and an anneal on PET-MAD-S 1.6, 6 runs (97 to 103 atoms): 733 to 1,381 s each on 4 vCPUs (AMD EPYC, Intel Xeon).", "r²SCAN+rVV10 relaxation in VASP, 6 runs (97 to 103 atoms): 1,044 to 3,124 s each on 16 vCPUs (AMD EPYC, Intel Xeon).", "r²SCAN response to a field in VASP, 4 runs (97 to 103 atoms): 1,404 to 3,698 s each on 16 vCPUs (AMD EPYC, Intel Xeon).", "r²SCAN+rVV10 force constants in VASP, 3 runs (97 to 103 atoms): 685 to 744 s each on 16 vCPUs (AMD EPYC).", "r²SCAN+rVV10 elastic constants in VASP, 5 runs (97 to 103 atoms): 622 to 1,628 s each on 16 vCPUs (AMD EPYC, Intel Xeon).", "HSE06 levels in VASP, 4 runs (97 to 103 atoms): 142 to 259 s each on 16 vCPUs (AMD EPYC, Intel Xeon).", "r²SCAN optical spectrum in VASP, 4 runs (97 to 103 atoms): 643 to 1,464 s each on 16 vCPUs (AMD EPYC).", "r²SCAN+rVV10 elastic constants in VASP, with no result: 217 s on 16 vCPUs (AMD EPYC)."]}